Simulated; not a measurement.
{"fragment": "Ir(C2H4)2(acac)", "formula": "IrC9H15O2", "covered_by": "Si*, 4 in the cell, or 2.2 a nm²", "abbreviations": {"acac": "acetylacetonate, C5H7O2"}, "face": "Ir(211)", "about": "Part of a network of reactions for the thermal atomic layer deposition of Ir on itself. The slab was cut from the crystal at rev-vdW-DF2's lattice (a = 3.859 Å), and is 8.5 Å thick, with its lowest 50% of atoms held. It has (111) terraces three atoms wide, between (100) steps. In rev-vdW-DF2's tests of this slab with Cl, CO and an adatom, a finer k-mesh than the energies' moved an energy of adsorption by up to 0.008 eV (0.4%), a wider cell (where the site was the same) by 0.009 eV (0.5%), and more held layers by 0.02 eV (1.2%), where the percentages are of those energies' mean size.", "method": "Plane-wave PAW DFT in our DFT code. rev-vdW-DF2 made the structures and vibrations, from starts that learned potentials proposed, and r²SCAN+rVV10, optB88-vdW and RPBE are single points on those structures. optB88-vdW is close kin to rev-vdW-DF2, so their agreement shows little. RPBE has no dispersion, so it binds large fragments too weakly, to the slab and to each other. A star marks what is adsorbed. Energies are electronic, with no zero-point energy unless they say so. PET-MAD ran with D3 dispersion. The slab is Ir120, with its lowest 60 atoms held, in a cell of 1.82 nm² by 27.5 Å, with a dipole correction. Its k-mesh is 2×2 shifted for structures and 2×2 shifted for energies, which are extrapolated from a Gaussian smearing of 0.2 eV. Each energy had a search for lower electronic states. rev-vdW-DF2's also tested for a magnet, and the other methods have spin only where it found one. In a bond or a structure the slab's atoms are marked (s) and the layer's (l), and z is from the slab's highest atom under the layer alone. Atoms count as bonded within 1.22 times the sum of their covalent radii plus 0.1 Å, and hollows of different stacking aren't told apart. Wavenumbers are with the slab held still, so by the reduced mass the stretch of a bond to one of its atoms is too low, by up to about half where that atom is much the lighter. The layer is held still too, so the stretch of a heavy atom's bond to one of its light atoms can be several times too low. The layer serves as the surface. Its atoms stay near their places in the lowest arrangement found in which all touch the slab, and none of the slab's moves by over about 1.8 Å. Each energy is taken against that layer alone. Whatever the equation names is added to the whole layer. Whether such a layer would form, or last at a process's temperature, isn't tested here.", "the_layer_alone_in_rev-vdW-DF2": {"copies_by_their_bonds": {"Si to 5 Ir": 4}}, "known_errors": ["Against 9 binding energies of H, O and small molecules on Ru, Rh and Ir, derived from measurements, the mean absolute error was 0.33 eV (29% of the mean size) in rev-vdW-DF2, 0.49 (43%) in r²SCAN+rVV10, 0.33 (29%) in optB88-vdW and 0.29 (25%) in RPBE. In rev-vdW-DF2, all of them were too strong. RPBE's error is mostly that of NH₃ and two alkanes, which it binds too weakly or not at all. In rev-vdW-DF2, 7 differences between them of over 0.2 eV (0.61 on average) were 25% off, and 100% had the right sign. So rev-vdW-DF2 missed our pass mark (0.2 eV and 25%, with differences under 50% off and 85% right in sign). Trends between faces are barely tested. No measured case had a halogen, a precursor or a large ligand, or was on Mo or a compound.", "In all 26 whole reactions that were checked against tabulated enthalpies (of metal halides, carbonyls and RuO₄), all four methods put the way from the gaseous precursor to the film too far uphill, by a mean 1.6 to 1.9 eV a molecule (47% to 57% of the mean size). Their spread doesn't show this error, and how it's shared among the steps is unknown.", "That check is of clean faces. Among spectators only two values were checked, water's binding among O on Ru and CO's barrier to burning among O on Rh (with 0.44 of a layer, against the measured 0.5), and the mean absolute error was 0.18 eV (20% of the mean size) in rev-vdW-DF2, 0.33 (37%) in r²SCAN+rVV10, 0.18 (21%) in optB88-vdW and 0.27 (30%) in RPBE. These are too few for a pass.", "A lower arrangement may exist. A fragment that is no step's reactant has seldom had such a start.", "Of 161 random states and tops on covered faces, a search twice as long from another seed found one lower by over 0.1 eV for 29 (18%), by 1.12 eV at most, and only a higher one for 25. It found one for 1 of the 2 that had none.", "In 14 random cases with no spin in the narrower cells, VASP's r²SCAN+rVV10 gave the saddles' heights over their two ends within 0.008 eV of this program's on average (1.0% of their mean size), and 0.04 eV at worst."], "search": "The learned potential PET-MAD relaxed 112 starts, and then 96 changes to the lowest. The starts brought the free molecule down onto the layer, and as that could bond its centre to the surface, 72 more were docked. Another learned potential relaxed the lowest again, with more starts. DFT relaxed 4 of the proposed structures.", "reaction": "Ir(C2H4)2(acac)(g) → Ir(C2H4)2(acac)*", "its_energy_eV": {"covered": {"rev-vdW-DF2": -3.62, "r²SCAN+rVV10": -4.33, "optB88-vdW": -3.62, "RPBE": -0.85, "range": "3.48 eV, 112% of their mean size (0.71 eV without RPBE)", "signs": "agree"}}, "in_rev-vdW-DF2": {"bonded": "Ir to 1 Ir and 1 Si; C to 1 Ir (×3); O to 1 Ir", "bonds_to_the_slab_Å": {"Ir1–Si(l)": [2.35], "Ir1–Ir(s)": [2.68], "C11–Ir(s)": [2.13], "C20–Ir(s)": [2.2], "C22–Ir(s)": [2.44], "O27–Ir(s)": [2.06]}, "own_bonds_Å": {"Ir1–C2": 2.15, "Ir1–C5": 2.16, "C2–C5": 1.42, "Ir1–C8": 2.09, "C8–C11": 1.52, "C14–C18": 1.5, "Ir1–O19": 2.26, "C18–O19": 1.26, "C18–C20": 1.47, "C20–C22": 1.45, "C22–C23": 1.51, "C22–O27": 1.35}, "bader_charge_e": -0.68, "bader_charges_e": {"Ir1": 0.2, "C2": -0.1, "C5": -0.08, "C8": -0.09, "C11": -0.13, "C14": -0.01, "C18": 0.84, "O19": -1.11, "C20": -0.12, "C22": 0.53, "C23": 0.04, "O27": -1.02}, "work_function_eV": {"the_layer_alone": 5.41, "with_it": 4.54}, "wavenumbers_cm-1": "45 63 80 92 107 117 121 133 144 149 165 180 200 204 225 248 292 310 353 358 380 389 395 455 494 505 516 521 579 634 682 740 784 798 819 867 900 918 945 964 980 986 993 997 1001 1005 1047 1135 1145 1184 1186 1193 1201 1259 1332 1353 1372 1381 1383 1404 1412 1417 1421 1428 1474 1504 2755 2863 2904 2920 2922 2964 2989 2999 3016 3019 3033 3034 3045 3089 3108", "structure_Å": "Ir1 0.00 0.00 1.76; C2 -0.01 -0.29 3.89; H3 0.49 -1.22 4.13; H4 0.38 0.59 4.42; C5 -1.35 -0.31 3.43; H6 -2.00 0.55 3.61; H7 -1.87 -1.26 3.30; C8 0.09 2.04 2.18; H9 -0.27 2.19 3.22; H10 -0.59 2.64 1.55; C11 1.51 2.58 2.06; H12 2.24 1.98 2.63; H13 1.53 3.61 2.47; C14 0.76 -4.38 2.67; H15 0.63 -4.33 3.77; H16 -0.20 -4.69 2.22; H17 1.54 -5.13 2.45; C18 1.14 -3.01 2.18; O19 0.19 -2.25 1.83; C20 2.56 -2.67 2.18; H21 3.17 -3.40 2.74; C22 3.13 -1.34 2.14; C23 4.44 -1.06 2.83; H24 5.01 -0.30 2.28; H25 5.06 -1.97 2.91; H26 4.23 -0.68 3.84; O27 2.37 -0.23 1.98; Ir(s) 0.42 0.88 -0.73; Si(l) -2.02 0.28 0.60; Ir(s) 2.27 2.69 0.08; Ir(s) 3.36 -2.70 0.13; Ir(s) 2.86 0.01 0.00"}, "notes": ["So that value says nothing of the layer's effect, and isn't given."], "doubts": ["Some of these results are doubtful; see the notes after them."], "notes_on_the_results": {"doubts": ["In rev-vdW-DF2 1 of 4 starts of Ir(C2H4)2(acac)* didn't stay as they were. The lowest of those became Ir(CH2CH)(C2H4)(acac)* + H*, 0.81 eV below the given state, which may be short-lived."]}, "run_times": ["a search for a fragment's layers with the learned potential PET-MAD (163 atoms): 6,478 s on 16 vCPUs (Intel Xeon).", "anneals by molecular dynamics, and relaxations with a learned potential, and not DFT (124 atoms): 104 s on one shared H100.", "relaxations with a learned potential, and not DFT, 2 runs (124 to 151 atoms): 1 to 60 s each on one shared H100.", "rev-vdW-DF2 relaxation of a slab in our DFT code, 8 runs (124 to 151 atoms): 180 to 2,740 s each on 16 vCPUs (AMD EPYC, Intel Xeon).", "rev-vdW-DF2 single point on a slab in our DFT code, with a search for lower electronic states, 4 runs (124 to 151 atoms): 116 to 836 s each on 16 vCPUs (AMD EPYC, Intel Xeon).", "a search for a fragment's poses with the learned potential PET-MAD (151 atoms): 2,718 s on 16 vCPUs (Intel Xeon).", "r²SCAN+rVV10 single point on a slab in our DFT code, with a search for lower electronic states, 2 runs (124 to 151 atoms): 326 to 532 s each on 16 vCPUs (AMD EPYC, Intel Xeon).", "optB88-vdW single point on a slab in our DFT code, with a search for lower electronic states, 2 runs (124 to 151 atoms): 128 to 323 s each on 16 vCPUs (Intel Xeon).", "RPBE single point on a slab in our DFT code, with a search for lower electronic states, 2 runs (124 to 151 atoms): 52 to 80 s each on 16 vCPUs (AMD EPYC).", "rev-vdW-DF2 force constants of an adsorbate by finite differences in our DFT code, 5 runs (151 atoms): 1,968 to 3,196 s each on 16 vCPUs (AMD EPYC, Intel Xeon)."]}